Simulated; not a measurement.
{"formula": "LiGaH4", "space_group": "Cmcm", "property": "spin–orbit splittings at the band edges", "method": {"name": "r²SCAN with spin–orbit coupling", "program": "dft", "known_error": "In our tests on 11 semiconductors with no atom heavier than tellurium, r²SCAN's split-off energies were typically 5% under the measured ones (in Carrier and Wei, arXiv:cond-mat/0403409), while its gaps are usually too narrow, and its spin splittings have had only one test against measurement (Sakano et al., arXiv:1205.3005)."}, "notes": ["The bands, and so the gap, were made self-consistent with spin–orbit coupling, with no atom moved.", "The crystal has an inversion, which with time reversal keeps every level twofold, so no band's spins are split.", "Coordinates of k are in the reciprocal axes of the conventional cell.", "The remaining notes are on the crystal's structure and ground state.", "The gap in r²SCAN is typically 20 to 30% too narrow, by our tests."], "structure": {"cell": {"a": 6.435, "b": 6.862, "c": 6.113}, "sites": [["Li", "4c", 0, 0.0775, 0.25], ["Ga", "4c", 0, 0.6744, 0.25], ["H", "8f", 0, 0.1787, 0.5477], ["H", "8g", 0.1999, 0.544, 0.25]], "relaxed_in": "r²SCAN", "starting_structure": "a calculated one from the Materials Project"}, "values": {"r²SCAN_gap_without_the_coupling_eV": 5.07, "r²SCAN_gap_with_the_coupling_eV": 5.06, "valence_top_at": "Γ", "conduction_bottom_at": "zone-boundary point k = (0, 1, 0)", "valence_spin_splitting_meV": 0, "valence_spin_splitting_coefficient_α_eV_Å": 0, "conduction_spin_splitting_meV": 0, "conduction_spin_splitting_coefficient_α_eV_Å": 0}, "ground_state": {"method": "r²SCAN", "program": "dft", "energy_above_hull_meV_per_atom": 15, "magnetic_order": "none"}, "notes_on_the_results": {"notes": ["Without the coupling, neither edge is a threefold level that lies clear of the other bands, so no split-off energy is given."]}, "run_times": {"this_property": ["r²SCAN+SOC single point with band energies (12 atoms, 72 k-points, with a search for the band edges over many further k-points): 4 s on 16 vCPUs (AMD EPYC)."]}}